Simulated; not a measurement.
{"formula": "CdSnP2", "space_group": "I-42d", "property": "the gap and the moments in HISS, a hybrid with two range separations", "method": {"name": "a middle-range hybrid, starting from the crystal as relaxed in r²SCAN+rVV10", "program": "dft", "run_in": "HISS", "in_general": "HISS has exact exchange only at middle range (Lucero et al., 2012). Spin–orbit coupling and zero-point motion are left out. Allowing for those, in our tests it usually beat HSE06 in main-group semiconductors above 1.5 eV (tetrahedral ones mostly within 0.3), copper and silver halides, and wide-gap ionic crystals, though there it stays too narrow. Narrower gaps were too wide, and transition-metal oxides' by up to 3 eV. The DFT code gives the levels and the moments, and our own scripts find the band edges among them.", "caveats": ["The authors of HISS fitted its three parameters partly to the band gaps of a small set of solids, and this crystal may have been among them."]}, "notes": ["The DFT code calculated the crystal as relaxed in r²SCAN+rVV10, with no atom moved, in HISS, which has exact exchange only at middle range, on PBE: at most 36%, where two electrons are 0.8 Å apart, and none where they meet or are far apart."], "values": {"band_gap_by_HISS_in_eV": 1.58, "excess_of_the_least_direct_gap_over_the_band_gap_by_HISS_in_eV": 0}, "structure": {"cell": {"a": 5.911, "c": 11.551}, "sites": [["Cd", "4a", 0, 0, 0], ["Sn", "4b", 0, 0, 0.5], ["P", "8d", 0.2571, 0.25, 0.125]], "relaxed_in": "r²SCAN+rVV10", "starting_structure": "a calculated one from the Materials Project"}, "notes_on_the_results": {"notes": ["Band gap (HISS): 1.58 eV, direct, at Γ. r²SCAN+rVV10's own gap is 0.81 eV, and direct."]}, "run_times": {"this_calculation": ["HISS single point (8 atoms, 75 k-points): 35 s on 16 vCPUs (AMD EPYC)."]}}